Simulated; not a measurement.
{"formula": "SrAu2Br8", "space_group": "I422", "property": "spin–orbit splittings at the band edges", "method": {"name": "r²SCAN with spin–orbit coupling", "program": "dft", "known_error": "In our tests on 11 semiconductors with no atom heavier than tellurium, r²SCAN's split-off energies were typically 5% under the measured ones (in Carrier and Wei, arXiv:cond-mat/0403409), while its gaps are usually too narrow, and its spin splittings have had only one test against measurement (Sakano et al., arXiv:1205.3005)."}, "notes": ["The bands, and so the gap, were made self-consistent with spin–orbit coupling, with no atom moved.", "Coordinates of k are in the reciprocal axes of the conventional cell."], "caution": "The crystal's structure or ground state is in some doubt; see the notes after the results.", "values": {"r²SCAN_gap_without_the_coupling_eV": 0.88, "r²SCAN_gap_with_the_coupling_eV": 0.79, "valence_top_at": "zone-boundary point k = (0, 0, 1)", "conduction_bottom_at": "near k = (0.49, 0.48, 0.01)", "valence_spin_splitting_meV": 0, "valence_spin_splitting_coefficient_α_eV_Å": "under 0.05", "conduction_spin_splitting_meV": 0, "conduction_spin_splitting_coefficient_α_eV_Å": "under 0.05"}, "structure": {"cell": {"a": 7.276, "c": 12.896}, "sites": [["Sr", "2a", 0, 0, 0], ["Au", "4d", 0, 0.5, 0.25], ["Br", "16k", 0.1645, 0.3195, 0.6184]], "relaxed_in": "r²SCAN+rVV10", "starting_structure": "a calculated one from the Alexandria database"}, "ground_state": {"method": "r²SCAN+rVV10", "program": "dft", "energy_above_hull_meV_per_atom": 17, "magnetic_order": "none"}, "notes_on_the_results": {"notes": ["Without the coupling, neither edge is a threefold level that lies clear of the other bands, so no split-off energy is given.", "Spins at the valence edge: the band's two branches lie within 1 meV of each other. Near the zone-boundary point k = (0, 0, 1) they have no splitting that is linear in k, or one with a coefficient under 0.05 eV Å. The fit gives about 0.041, which is too small to be resolved here.", "Spins at the conduction edge: the band's two branches lie within 1 meV of each other. Near the zone-boundary point k = (0.5, 0.5, 0) they have no splitting that is linear in k, or one with a coefficient under 0.05 eV Å. The fit gives about 0.031, which is too small to be resolved here.", "The remaining notes are on the crystal's structure and ground state.", "In our tests on compounds of Rh, Ir, Pd, Pt or Au with oxygen or a halogen, so narrow a gap in r²SCAN+rVV10 was typically 45 to 65% narrower than HSE06's, which may itself be too wide."]}, "run_times": {"this_property": ["r²SCAN single point, 2 runs (11 atoms): 15 s (32 k-points) and 16 s (5×5×5 k-mesh) on 4 vCPUs (Intel Xeon).", "r²SCAN single point with band energies (11 atoms, 75 k-points, bands at 63 k-points): 11 s on 16 vCPUs (Intel Xeon).", "r²SCAN single point with band energies (11 atoms, 75 k-points, bands at 28 k-points): 30 s on 4 vCPUs (Intel Xeon).", "r²SCAN+SOC single point with band energies (11 atoms, 75 k-points, with a search for the band edges over many further k-points): 74 s on 16 vCPUs (Intel Xeon).", "Together these used 27 vCPU-minutes."]}}